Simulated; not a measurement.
{"formula": "Tl2UCl6", "space_group": "P2_1/c", "property": "orbital make-up of the electronic states", "method": {"name": "r²SCAN+U (U = 1 eV on uranium), with Löwdin's projections of the states", "program": "dft", "known_error": "We haven't tested it with a U on an f shell, and without a U another choice of orbitals often changes a share by 10 to 60% of itself, and typically moves a centre by 0.1 eV, or by 0.3 for an early metal's d and 0.7 for a metal's p."}, "notes": ["The DFT code projects the states on free atoms' orbitals, made orthogonal by Löwdin's method, and our own script averages over energy, so counts and shares are approximate.", "A shell's centre is the mean energy of the middle 80% of its filled states, over all its element's atoms, and its marks are the means around their 10% and 90% points. Its count includes its share of the bonds, so a formally empty shell has one too.", "Energies are from the valence-band top, and states are counted down to −12 eV, or −17 for Tl 6s, Tl 6p, U 6d and Cl 3p. A shell may have gaps between its marks, so its centre is a mean and needn't be a level. Weight in a distant band can pull a mark far out, and the centre too.", "The U lowers the filled states of the shell that it acts on and raises the empty ones, so these figures depend on its size.", "In reality the 5f states of U are much changed by spin–orbit coupling and by correlation, which are left out, so their figures are only a rough guide.", "The shares of the highest filled and the lowest empty state are means over any states that are degenerate with them. Those within 0.3 eV can differ, since a flatter band nearby can outweigh that state.", "The rest of the states lies in shells that aren't named, such as most elements' outer s, or in no orbital, as between the atoms. Most metals' empty p shells aren't projected on, so their neighbours' counts and shares take in part of that weight.", "The d shell of U is wide enough to take in part of the neighbours' states, so its weight in the filled states can be too high.", "These states are calculated without spin–orbit coupling, which would split Tl 6p.", "The remaining notes are on the crystal's structure and ground state.", "The ground state's moments on uranium are the spins alone, without the orbital moments that spin–orbit coupling brings. The real moments on uranium, and their order, may be quite different, or they may vanish.", "In our tests on UO₂, CeO₂ and CeF₃, the gap in r²SCAN+U was about 1 to 3 eV too narrow (against the measured gaps in Chen and Kaltsoyannis, J. Phys. Chem. C 126, 11426, 2022; Lukens et al., Chemical Science, 2023; and Itoh et al., Journal of Luminescence, 2009).", "With spin–orbit coupling a gap in r²SCAN+U is usually too narrow, so it needn't be nearer the real one than the gap without.", "r²SCAN+U can choose the wrong magnetic order, or give one to a crystal that really has none."], "caution": "The crystal's structure or ground state is in some doubt; see the notes after the results.", "values": {"filled_shells": {"Tl 6s": {"electrons_per_atom": 2.0, "centre_eV": -3.55, "lower_mark_eV": -4.9, "upper_mark_eV": -1.3}, "Tl 6p": {"electrons_per_atom": 0.6, "centre_eV": null, "lower_mark_eV": null, "upper_mark_eV": -2.1}, "U 6d": {"electrons_per_atom": 2.2, "centre_eV": null, "lower_mark_eV": null, "upper_mark_eV": -2.5}, "U 5f": {"electrons_per_atom": 2.8, "centre_eV": -0.79, "lower_mark_eV": -2.4, "upper_mark_eV": 0.0}, "Cl 3p": {"electrons_per_atom": 5.3, "centre_eV": -2.47, "lower_mark_eV": -3.7, "upper_mark_eV": -1.6}}, "shares_within_0.3_eV_of_the_valence_band_top_percent": {"U 5f": 85, "Cl 3p": 13, "the rest": 1}, "shares_within_0.3_eV_of_the_conduction_band_bottom_percent": {"U 5f": 86, "Cl 3p": 12, "the rest": 2}, "shares_of_the_highest_filled_state_percent": {"U 5f": 82, "Cl 3p": 17, "the rest": 1}, "shares_of_the_lowest_empty_state_percent": {"U 5f": 87, "Cl 3p": 11, "the rest": 2}, "other_spins_edge_below_the_valence_band_top_eV": 1.13, "other_spins_edge_above_the_conduction_band_bottom_eV": 0.88, "top_and_bottom_have_opposite_spins": false}, "structure": {"cell": {"a": 7.23, "b": 8.298, "c": 11.957, "beta": 123.55}, "sites": [["Tl", "4e", 0.2782, 0.0889, 0.7463], ["U", "2a", 0, 0, 0], ["Cl", "4e", 0.143, 0.0364, 0.2538], ["Cl", "4e", 0.2225, 0.7282, 0.0547], ["Cl", "4e", 0.3494, 0.16, 0.0407]], "relaxed_in": "r²SCAN+U (U = 1 eV on uranium)", "starting_structure": "a calculated one from the Alexandria database"}, "ground_state": {"method": "r²SCAN+U", "program": "dft", "energy_above_hull_meV_per_atom": 0, "magnetic_order": "ferromagnetic", "kind_of_order_is_decided_in_this_method": false}, "notes_on_the_results": {"notes": ["Part of Tl 6p lies far down, among the s bands, which pull its lower mark down to −14.6 eV, and can pull its centre too, which comes out at −4.81 eV, so neither is given as a value.", "Part of U 6d lies far down, among the s bands, which pull its lower mark down to −14.8 eV, and can pull its centre too, which comes out at −5.40 eV, so neither is given as a value.", "The remaining notes are on the crystal's structure and ground state.", "The magnetic order is undecided, since the lowest states are too close to rank with confidence. The spins lie 7.2 Å or more apart and hardly couple, so they would be paramagnetic at all but the lowest temperatures.", "The electrons with a U may settle in several states, and this is the lowest that a search found in this cell."]}, "run_times": {"this_property": ["r²SCAN+U single point with density of states (18 atoms, 36 k-points, 336-point k-mesh for the density of states, spin-polarised): 1.9 min on 16 vCPUs (AMD EPYC)."]}}